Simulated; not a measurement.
{"formula": "Ga2O3", "space_group": "C2/m", "property": "the electronic permittivity and Born charges in a chosen functional, on the same structure", "method": {"name": "the electrons' response, starting from the crystal as relaxed in r²SCAN", "program": "our DFT code", "settings": {"functional": "r2scan"}, "run_in": "r²SCAN", "as_run": ["Our DFT code calculated the response to a field by perturbation theory in r²SCAN, on the structure from r²SCAN."], "by_quantity": ["birefringence: r²SCAN, on the structure from r²SCAN, of the electrons alone, at long wavelengths; in size", "electronic permittivity: r²SCAN, on the structure from r²SCAN", "refractive index: r²SCAN, on the structure from r²SCAN, of the electrons alone, at long wavelengths"], "in_general": "Perturbation theory in the chosen functional, with no U, gives the electrons' response to a uniform field, with local fields and exchange and correlation. The structure and magnetic order stay the ground state's, so a difference between functionals is the electrons' alone. Against about 20 crystals' measurements, the mean permittivity in PBEsol was typically 10% high, in r²SCAN 4% high and in HSE06 2% off, more at narrow gaps. Our DFT code, or in a repeat VASP, gives the permittivity and the Born charges, and our own scripts impose the crystal's symmetry and the charges' sum rule, and take square roots for the indices."}, "notes": ["Our DFT code calculated the response to a field by perturbation theory in r²SCAN, on the structure from r²SCAN."], "structure": {"cell": {"a": 12.257, "b": 3.039, "c": 5.808, "beta": 103.8}, "sites": [["Ga", "4i", 0.0905, 0, 0.2948], ["Ga", "4i", 0.3413, 0, 0.1855], ["O", "4i", 0.1642, 0, 0.6091], ["O", "4i", 0.1733, 0, 0.0635], ["O", "4i", 0.4963, 0, 0.7562]], "relaxed_in": "r²SCAN", "starting_structure": "a measured one from the Crystallography Open Database"}, "values": {"electronic_permittivity_in_r²SCAN": 3.77, "refractive_index_in_r²SCAN": 1.943, "birefringence_in_r²SCAN": 0.032}, "notes_on_the_results": {"notes": ["Electronic permittivity ε∞, with the ions held: 3.83 along b, and from 3.70 to 3.80 in the plane of a and c, with a mean of 3.77. Well below the gap and above the vibrations, the mean gives a refractive index of 1.943, and the birefringence is 0.032.", "Born charges in e, as means over directions: Ga1 +2.90 (principal values +2.63, +2.89 and +3.16), Ga2 +3.28, O1 −2.02 (principal values −2.49, −2.11 and −1.47), O2 −2.17 (principal values −2.49, −2.05 and −1.97), O3 −1.98 (principal values −2.32, −2.26 and −1.36)."]}, "run_times": {"this_calculation": ["Our DFT code, r²SCAN single point (10 atoms, 96 k-points): 4 s on 4 vCPUs (AMD EPYC).", "Our DFT code, r²SCAN DFPT permittivity and Born charges with their ground state (10 atoms, 96 k-points, 10×10×10 k-mesh for the field's response in a reduced basis): 2.6 min on 16 vCPUs (AMD EPYC).", "Together these used 42 vCPU-minutes."]}}